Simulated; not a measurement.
{"formula": "LiTaCl6", "space_group": "P-31m", "property": "refractive index and optical absorption", "method": {"name": "r²SCAN+rVV10 by independent particles, moved to HSE06's gap, without excitons, local fields, phonons or spin–orbit coupling", "program": "dft", "known_error": "In our tests on 54 crystals with direct gaps over 1.2 eV, it missed the refractive index measured below the gap by 3% on average, while Abbe numbers were about a quarter too high, and absorption near the edge was often only half the measured."}, "notes": ["Local fields would lower the index and the absorption most for light polarised perpendicular to its chains.", "The onsets share the error of HSE06's gap. We have no test on such crystals, and in our tests on other compounds of early transition metals HSE06 was usually wider than the measured gap, mostly an edge of absorption, by 0.4 to 1.0 eV.", "Coordinates of k are in the reciprocal axes of the conventional cell.", "The remaining notes are on the crystal's structure and ground state.", "The gap of a halide in r²SCAN+rVV10 is typically 25 to 35% too narrow, by our tests."], "structure": {"cell": {"a": 6.153, "c": 6.11}, "sites": [["Li", "1a", 0, 0, 0], ["Ta", "1b", 0, 0, 0.5], ["Cl", "6k", 0.309, 0, 0.2714]], "relaxed_in": "r²SCAN+rVV10", "starting_structure": "a calculated one from the Alexandria database"}, "values": {"refractive_index_at_long_wavelengths": 1.94, "electronic_permittivity": 3.77, "refractive_index_at_589_nm": 2.02, "refractive_index_at_589_nm_by_polarisation": {"across c": 2.0, "along c": 2.05}, "birefringence_at_long_wavelengths": 0.039, "birefringence_at_589_nm": 0.043, "abbe_number": 16, "onset_of_direct_absorption_at_1_per_μm_eV": 3.99, "onset_above_band_gap_eV": 0.23, "onset_of_direct_absorption_at_10_per_μm_eV": 4.25, "direct_absorption_at_589_nm_per_μm": 0, "efficiency_of_an_ideal_solar_cell_0.5_μm_thick_by_direct_absorption_percent": 0.0}, "ground_state": {"method": "r²SCAN+rVV10", "program": "dft", "energy_above_hull_meV_per_atom": 37, "magnetic_order": "none"}, "notes_on_the_results": {"notes": ["Every transition is moved up by 0.87 eV, which makes the least direct gap 3.78 eV, as in HSE06. The band gap in HSE06 is 3.76 eV, and without phonons nothing is absorbed between the two.", "The transition across r²SCAN+rVV10's least direct gap, at a point near k = (0.33, 0.33, 0.01), is forbidden or nearly so: its Kane energy 2|p|²/m is under 0.01 eV. The first transition at that point whose mean Kane energy is 1 eV or more lies 0.74 eV higher.", "Some polarisation reaches 1 per μm at 3.98 eV, and at 4.09 eV all of them do, a spread of 0.11 eV. By axis, it is first reached at 3.98 eV across c and 4.09 eV along c.", "Up to 11 eV, the mean ε₂, smoothed by 0.1 eV, has peaks of 7.8 at 4.6 eV, 0.57 at 6.5 eV, 3.2 at 7.9 eV and 4.3 at 9.3 eV.", "The remaining notes are on the crystal's structure and ground state.", "The crystal's relaxation began in space group C2/m with 8 atoms in the primitive cell, and ended within 0.03 Å of the higher symmetry of space group P-31m.", "The crystal lies 37 meV per atom above another structure of this formula, one from our own calculations in space group R3."]}, "run_times": {"this_property": ["HSE06 single point with band energies (8 atoms, 45 k-points, bands at 7 k-points): 7 s on 16 vCPUs (AMD EPYC).", "r²SCAN+rVV10 single point with independent-particle optics (8 atoms, 90 k-points, 71 bands, k·p interpolation between the k-points): 20 s on 4 vCPUs (AMD EPYC).", "r²SCAN+rVV10 single point with independent-particle optics (8 atoms, 90 k-points, 1 k-point for the optics, 22 empty bands): 22 s on 4 vCPUs (Intel Xeon).", "Together these used 4.7 vCPU-minutes."]}}